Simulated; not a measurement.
{"formula": "PdPt9Sb2", "space_group": "P4/mmm", "property": "optical response and colour of a metal", "method": {"name": "r²SCAN", "program": "dft", "known_error": "In our tests on 21 metals, its reflectance near 633 nm missed the measured one by 4 percentage points in the median, but by 19 to 28 in copper, TiN and AuAl₂, and in an earlier test by 38 in VN."}, "notes": ["The spectrum is that of independent particles, without local fields or spin–orbit coupling. The free electrons' damping isn't calculated, but taken as 0.1 eV. The transitions between bands are smeared by 0.1 eV, and their lifetimes, which would smooth peaks and dips, are left out.", "A reflectance is a flat surface's at normal incidence, and the colour is that of its mirror reflection in daylight. They and ε are means over polarisations. The film is free-standing and has that mean ε, and the sunlight is AM1.5G. The sphere is far smaller than the wavelength, and a value for a range is a mean over photon energy.", "The lowest plasmon is taken as the first energy at which ε₁ rises through zero with an ε₂ under 2, or under 5 if that zero is sharp. The strongest peak of energy loss can lie far higher. Over 8 eV ε₁ often grazes zero, so the plasmon can be many eV wide, and another zero could have counted. Its energy hasn't been tested against measurement."], "structure": {"cell": {"a": 3.981, "c": 12.223}, "sites": [["Pd", "1a", 0, 0, 0], ["Pt", "1c", 0.5, 0.5, 0], ["Pt", "2e", 0, 0.5, 0.5], ["Pt", "2h", 0.5, 0.5, 0.3384], ["Pt", "4i", 0, 0.5, 0.1621], ["Sb", "2g", 0, 0, 0.3166]], "relaxed_in": "r²SCAN", "starting_structure": "a calculated one from the Alexandria database"}, "values": {"unscreened_plasma_energy_of_free_electrons_eV": 3.26, "least_unscreened_plasma_energy_over_polarisations_eV": 2.46, "polarisation_of_plasmon_and_onset": "across c", "lowest_plasmon_eV": 23.27, "interband_onset_eV": null, "reflectance_percent": {"450 nm": 61, "550 nm": 60, "633 nm": 61, "650 nm": 63}, "permittivity_at_633_nm": {"ε1": -4.8, "ε2": 27}, "interband_ε2": {"0.5 eV": 57, "0.75 eV": 48, "1 eV": 59, "1.25 eV": 62, "1.5 eV": 51, "2 eV": 27, "3 eV": 18, "5 eV": 6.7}, "plasmonic_quality_−ε1/ε2_at_633_nm": 0.18, "colour_CIELAB": {"L*": 82, "a*": 1, "b*": -1, "C*": 1}, "sunlight_absorbed_by_an_opaque_piece_percent": 36, "daylight_through_a_10_nm_film_percent": 16, "width_of_hyperbolic_range_eV": 0.0, "absorption_of_a_small_sphere_in_water_um2_per_um3": {"400 to 700 nm": 11, "700 to 1350 nm": 2.8}, "mean_interband_ε2_from_800_to_2500_nm": 55}, "ground_state": {"method": "r²SCAN", "program": "dft", "energy_above_hull_meV_per_atom": 59, "magnetic_order": "none"}, "notes_on_the_results": {"notes": ["The free electrons' plasma energy is 3.26 eV (3.6 across c and 2.5 along c). The plasmon is given for light polarised across c, where the crystal conducts best. That polarisation's ε₁ first rises through zero at 0.52 eV, but with an ε₂ of 69 that is too damped to count as a plasmon. The lowest zero that is sharp, or has little loss, is the plasmon at 23.27 eV.", "Up to 8 eV, the mean ε₂ of the transitions between bands has a local peak of 61 at 1.2 eV. For light polarised across c, the ε₂ of the transitions between bands is already over 1 at 0.3 eV, the lowest energy that is looked at, so no onset is given. A clear window, in which it stays under 1 just above the plasmon, is looked for only where the plasmon lies under 5 eV.", "At 633 nm, depending on the polarisation, it reflects 58% across c and 67% along c, a contrast of 9 points.", "The absorption of a small sphere of it in water has no strong, clear peak between 0.5 and 5 eV, but rises to 67 μm² per μm³ by 5 eV. The sphere's plasmon needs ε₁ near −3.5 and a small ε₂.", "From 5.51 eV to 5.75 eV, ε₁ is negative for one polarisation and positive for another, and that is the widest of several such stretches. But to count as hyperbolic it has to be larger in size than ε₂ in both, and no such range is 0.05 eV wide. Within that stretch it comes nearest at 5.67 eV, where ε is 0.33 + 6.7i across c and −0.30 + 6.2i along c."]}, "run_times": {"this_property": ["r²SCAN single point with independent-particle optics (12 atoms, 324 k-points, 162-point k-mesh for the optics, 216 bands, k·p interpolation between the k-points): 4.3 min on 4 vCPUs (Intel Xeon)."]}}